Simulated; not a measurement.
{"formula": "HfTaSe", "space_group": "P4/nmm", "property": "band gap", "method": {"name": "HSE06, without phonons or spin–orbit coupling", "program": "dft", "known_error": "In our tests HSE06 closed several narrow gaps, of up to 0.3 eV, and an optical one of 0.75 eV. A zero can also be false where the real crystal has a lower symmetry."}, "notes": ["The calculation keeps the crystal's symmetry, so it could miss a gap that needs orbitals or charges to order, or atoms to pair."], "values": {"band_gap_eV": 0.0, "band_gap_with_spin_orbit_eV": null}, "structure": {"origin_choice": 2, "cell": {"a": 3.485, "c": 9.818}, "sites": [["Hf", "2c", 0.25, 0.25, 0.2519], ["Ta", "2c", 0.25, 0.25, 0.9269], ["Se", "2c", 0.25, 0.25, 0.6375]], "relaxed_in": "r²SCAN+rVV10", "starting_structure": "a calculated one, made by putting other elements into a structure from the Materials Project or the Crystallography Open Database and relaxing it with the learned potential PET-OMat"}, "ground_state": {"method": "r²SCAN+rVV10", "program": "dft", "energy_above_hull_meV_per_atom": 44, "band_gap_eV": 0.0, "band_gap_with_spin_orbit_eV": 0.0, "magnetic_order": "none"}, "notes_on_the_results": {"notes": ["HSE06 with spin–orbit coupling wasn't run, since so plain a metal would have no gap with it either."]}, "run_times": {"this_property": ["HSE06 single point with band energies (6 atoms, 128 k-points, bands at 5 k-points): 14 s on 16 vCPUs (AMD EPYC).", "HSE06 single point (6 atoms, 128 k-points): 9 s on 16 vCPUs (AMD EPYC).", "Together these used 6.1 vCPU-minutes."]}}